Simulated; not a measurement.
{"formula": "Ni3S2", "space_group": "R32", "property": "relaxed structure and ground state", "method": {"name": "r²SCANh", "program": "dft", "in_general": "The crystal is relaxed with density functional theory in a plane-wave PAW code, using r²SCANh, a hybrid of r²SCAN with a tenth of exact exchange, with spin. DFT starts from a learned potential's guess (PET-MAD or PET-OMat) where that lies near the starting structure, and from the starting structure too where the guess goes far. A few collinear magnetic orders are tried wherever a moment survives, and the relaxation keeps the starting symmetry unless such an order lowers it. All this is at 0 K, for perfectly ordered crystals, without zero-point energy, spin–orbit coupling, a Hubbard U or long-range dispersion forces. Here r²SCAN relaxes each crystal first and searches its magnetic orders. r²SCANh then relaxes it again on a coarser k-mesh, and its energy is corrected to the usual mesh by the change that r²SCAN shows between the two. That leaves an error of about 2 meV per atom in an insulator, and up to 20 in a metal. Where both functionals give a crystal no moments and a gap of over 0.15 eV, and r²SCAN shows that the coarser mesh displaces its structure, that is corrected in the same way.", "caveats": ["Elemental Ni's magnetic order and energy are in doubt, since its d orbitals have several states. In our tests in HSE06, a ferromagnet of lower symmetry lay 0.05 eV per atom below the cubic one that was compared."]}, "notes": ["r²SCANh began from r²SCAN's result, and ran on a coarser k-mesh. Its energy is corrected to the usual mesh by the change that r²SCAN shows between the two, which in a metal leaves it uncertain by 5 to 20 meV per atom.", "Elemental Ni's magnetic order and energy are in doubt, since its d orbitals have several states. In our tests in HSE06, a ferromagnet of lower symmetry lay 0.05 eV per atom below the cubic one that was compared."], "values": {"volume_Å3_per_atom": 12.99, "density_g_per_cm3": 6.14, "formation_energy_eV_per_atom": -0.426, "band_gap_eV": 0.0, "magnetic_order": "none"}, "structure": {"cell": {"a": 5.667, "c": 7.007}, "sites": [["Ni", "9d", 0.7456, 0, 0], ["S", "6c", 0, 0, 0.2449]], "relaxed_in": "r²SCANh", "starting_structure": "a measured one from the Crystallography Open Database", "before_relaxation": {"space_group": "R32", "cell": {"a": 5.746, "c": 7.135}, "sites": [["Ni", "9d", 0.747, 0, 0], ["S", "6c", 0, 0, 0.245]]}}, "measured": ["Measured at an unlisted temperature: a = 5.746 Å and c = 7.135 Å (Fleet, American Mineralogist 62, 341, 1977; COD 9000564). The relaxed volume is 4.5% smaller. In the measured cell, the relaxed fractional coordinates put every atom within 0.01 Å of its measured place."], "notes_on_the_results": {"notes": ["Relaxed Ni₃S₂: space group R32, 5 atoms in the primitive cell, 12.99 Å³ per atom, 6.14 g/cm³", "Neighbours: Ni has 4 S at 2.24 Å and 4 Ni (2 at 2.46 and 2 at 2.50 Å). S has 6 Ni at 2.24 Å.", "Formation energy: −0.426 eV per atom, from ferromagnetic fcc Ni (space group Fm-3m) and orthorhombic S₈ (space group Fddd).", "Magnetism: no moments. No lower state with moments came from a search in r²SCAN, or from a start with high spins in r²SCANh. r²SCANh wasn't started with opposed spins, with which it often opens a gap in a salt whose d levels are partly filled. So such a state may lie lower.", "r²SCAN had relaxed the crystal to 13.13 Å³ per atom.", "Band gap (r²SCANh): none, so it is a metal."]}, "run_times": {"this_calculation": ["The learned potential PET-OMat, first guess at the structure, which DFT may not use (5 atoms): 16 s on 4 vCPUs (Intel Xeon).", "r²SCAN single point, 7 runs (5 atoms): from 4 s (500 k-points, light settings) to 8 s (1,372 k-points) on 4 vCPUs (AMD EPYC), summing to 42 s.", "r²SCAN relaxation (5 atoms, 9×9×9 k-mesh, 7 steps): 9 s on 4 vCPUs (AMD EPYC).", "r²SCAN+U single point, 12 runs: from 4 s (5 atoms, 500 k-points, light settings) to 22 s (10 atoms, 216 k-points, spin-polarised, light settings) on 4 vCPUs (AMD EPYC), summing to 1.8 min.", "r²SCAN+U single point, 2 runs (10 atoms, spin-polarised): 16 s (250 k-points, light settings) and 20 s (9×9×9 k-mesh) on 16 vCPUs.", "r²SCAN+U single point (10 atoms, 6×6×6 k-mesh, spin-polarised, light settings): 69 s on 4 vCPUs (AMD EPYC).", "r²SCAN+U search for the lowest filling of the orbitals (10 atoms, 25 k-points, spin-polarised, light settings): 30 s on 4 vCPUs (AMD EPYC).", "r²SCANh single point, 4 runs (5 atoms, 6×6×6 k-mesh): from 23 s to 2.3 min (spin-polarised) on 16 vCPUs, summing to 4.2 min.", "PBEsol+U single point (5 atoms, 50 k-points, spin-polarised): 4 s on 4 vCPUs (AMD EPYC).", "r²SCANh relaxation (5 atoms, 6×6×6 k-mesh, 5 steps): 1.9 min on 16 vCPUs (Intel Xeon).", "Together these used 2.1 vCPU-hours."]}}